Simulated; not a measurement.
{"formula": "Ba2P2TeO9", "space_group": "P-1", "property": "phonon spectrum", "method": {"name": "harmonic phonons by finite displacements in r²SCAN", "program": "The DFT code for the forces and phonopy 4.13 for the interpolation, with our own scripts for the force constants and sums", "known_error": "In our tests of r²SCAN on insulators without moments, the highest optical frequency at Γ, without any longitudinal shift, was typically 1.3% from the measured one (91 crystals) and the entropy at 298 K 1.2% (62), with nine in ten within about 6 and 4%, but one soft polar mode was 30% too low."}, "notes": ["The force constants are from frozen waves at 8 distinct wavevectors, on a superlattice that is at least 13 Å across.", "The LO–TO splitting is from Born charges and ε∞ found by perturbation theory with r²SCAN.", "The optical frequencies at Γ are without the shift of the longitudinal modes.", "The sums over the modes are given whether or not the crystal survives to each temperature, and leave out anharmonicity and thermal expansion.", "An instability between the calculated wavevectors could be missed, as could a weak one to a uniform strain.", "The Debye temperature is that of a Debye spectrum with the same mean frequency, and can lie far from the usual one, which rests on the sound waves.", "The dispersion's lines are in the reciprocal axes of the conventional cell, and run from Γ up to the wave that doubles the primitive cell. A point with * is interpolated, which is least sure for the lowest branches, and can make a real mode imaginary. At ζ = 0 the longitudinal modes have their shift for that direction.", "Wavevectors q are in the reciprocal axes of the conventional cell.", "The values leave out spin–orbit coupling.", "The remaining notes are on the crystal's structure and ground state.", "The gap in r²SCAN is typically 20 to 30% too narrow, by our tests."], "structure": {"cell": {"a": 6.955, "b": 7.407, "c": 8.934, "alpha": 76.84, "beta": 80.1, "gamma": 75.66}, "sites": [["Ba", "2i", 0.1027, 0.3834, 0.2434], ["Ba", "2i", 0.3673, 0.8052, 0.4173], ["P", "2i", 0.1381, 0.1213, 0.6463], ["P", "2i", 0.3775, 0.5193, 0.8172], ["Te", "2i", 0.3525, 0.8883, 0.9555], ["O", "2i", 0.0366, 0.7083, 0.3494], ["O", "2i", 0.0687, 0.9352, 0.6745], ["O", "2i", 0.199, 0.5261, 0.94], ["O", "2i", 0.2767, 0.1104, 0.7763], ["O", "2i", 0.2799, 0.149, 0.4942], ["O", "2i", 0.3302, 0.5211, 0.6568], ["O", "2i", 0.3792, 0.0726, 0.0998], ["O", "2i", 0.4476, 0.6544, 0.1439], ["O", "2i", 0.4688, 0.6999, 0.8051]], "relaxed_in": "r²SCAN", "starting_structure": "a calculated one from the Materials Project"}, "values": {"has_imaginary_modes": false, "highest_frequency_cm-1": 1178, "optical_frequencies_at_gamma_cm-1": [58, 67, 74, 75, 77, 84, 85, 89, 96, 97, 102, 109, 111, 115, 124, 130, 140, 147, 148, 153, 157, 159, 163, 166, 176, 182, 183, 185, 192, 197, 209, 210, 218, 231, 256, 265, 268, 273, 281, 286, 336, 383, 388, 399, 407, 417, 427, 442, 453, 462, 501, 527, 528, 532, 548, 550, 555, 567, 568, 588, 604, 607, 608, 638, 656, 816, 836, 865, 881, 943, 949, 971, 972, 1036, 1058, 1062, 1067, 1094, 1097, 1140, 1164], "highest_longitudinal_frequency_at_gamma_cm-1": 1172, "frequencies_at_zone_boundary_cm-1": {"q = (1/2, 0, 0)": [36, 50, 59, 62, 67, 74, 77, 78, 87, 87, 94, 98, 100, 108, 112, 114, 122, 126, 134, 141, 143, 148, 156, 160, 164, 168, 172, 172, 176, 182, 190, 191, 193, 211, 216, 221, 231, 256, 268, 275, 280, 284, 289, 338, 383, 387, 395, 397, 408, 427, 440, 444, 465, 500, 526, 529, 531, 550, 551, 558, 565, 568, 590, 606, 608, 617, 656, 656, 831, 833, 866, 886, 942, 952, 967, 976, 1044, 1056, 1065, 1085, 1098, 1106, 1153, 1166], "q = (0, 1/2, 1/2)": [39, 49, 54, 56, 59, 68, 69, 78, 81, 92, 95, 97, 98, 101, 109, 109, 116, 128, 130, 138, 144, 145, 150, 153, 155, 166, 171, 180, 180, 183, 194, 198, 200, 208, 216, 222, 225, 258, 266, 272, 277, 278, 296, 340, 384, 393, 394, 414, 428, 437, 451, 460, 466, 498, 526, 530, 540, 550, 554, 556, 563, 574, 590, 602, 608, 612, 644, 656, 816, 833, 866, 898, 940, 954, 968, 1004, 1042, 1046, 1059, 1065, 1106, 1112, 1161, 1163], "q = (1/2, 0, 1/2)": [41, 53, 54, 61, 71, 73, 75, 76, 80, 85, 87, 99, 103, 109, 112, 116, 127, 133, 133, 140, 147, 149, 155, 158, 162, 164, 167, 176, 177, 182, 189, 190, 198, 213, 214, 221, 226, 257, 266, 270, 280, 286, 290, 336, 380, 394, 396, 397, 409, 430, 438, 450, 461, 500, 527, 528, 531, 548, 551, 559, 563, 569, 594, 608, 614, 616, 648, 658, 818, 845, 865, 886, 943, 955, 971, 972, 1049, 1055, 1074, 1079, 1096, 1101, 1139, 1178], "q = (0, 1/2, 0)": [43, 44, 58, 60, 67, 71, 77, 78, 89, 89, 93, 93, 99, 99, 104, 113, 120, 125, 129, 131, 133, 144, 149, 150, 159, 164, 168, 179, 180, 186, 186, 196, 204, 211, 211, 233, 234, 263, 264, 271, 275, 278, 312, 343, 384, 394, 399, 401, 429, 442, 448, 455, 460, 498, 528, 528, 538, 551, 553, 558, 564, 571, 591, 604, 609, 613, 645, 656, 830, 831, 865, 897, 940, 962, 966, 1000, 1042, 1052, 1060, 1062, 1106, 1131, 1141, 1164], "q = (0, 0, 1/2)": [43, 43, 46, 49, 64, 70, 72, 77, 82, 83, 88, 92, 95, 105, 109, 112, 115, 128, 138, 146, 146, 154, 156, 157, 163, 164, 167, 172, 179, 183, 188, 191, 198, 209, 223, 226, 242, 257, 263, 266, 277, 280, 296, 342, 384, 391, 403, 408, 425, 430, 443, 460, 461, 501, 528, 532, 537, 548, 553, 554, 563, 570, 595, 605, 606, 610, 638, 656, 837, 844, 864, 886, 943, 955, 969, 974, 1046, 1056, 1060, 1081, 1093, 1097, 1164, 1165], "q = (1/2, 1/2, 1/2)": [51, 64, 65, 71, 72, 76, 80, 84, 86, 87, 90, 92, 104, 106, 107, 116, 118, 128, 134, 136, 141, 144, 156, 157, 158, 163, 166, 175, 178, 185, 192, 192, 201, 203, 213, 226, 229, 265, 266, 271, 279, 281, 296, 341, 381, 388, 397, 397, 417, 442, 446, 450, 455, 498, 525, 532, 533, 550, 552, 558, 563, 569, 593, 608, 612, 615, 652, 657, 823, 823, 865, 905, 938, 954, 967, 995, 1048, 1048, 1060, 1075, 1105, 1112, 1141, 1172], "q = (1/2, 1/2, 0)": [61, 62, 66, 67, 73, 77, 80, 81, 85, 87, 88, 94, 96, 103, 108, 119, 125, 127, 131, 137, 138, 149, 150, 154, 156, 164, 173, 174, 181, 188, 192, 194, 196, 205, 214, 221, 229, 262, 263, 272, 278, 283, 305, 336, 381, 388, 397, 397, 415, 436, 442, 452, 456, 499, 528, 528, 533, 552, 555, 557, 565, 565, 594, 606, 612, 616, 656, 661, 819, 829, 865, 901, 939, 958, 968, 982, 1040, 1052, 1059, 1082, 1102, 1119, 1148, 1166]}, "dispersion_cm-1": {"(ζ, 0, 0)": {"ζ = 0": [0, 0, 0, 59, 67, 74, 75, 77, 85, 85, 89, 96, 97, 105, 111, 111, 115, 124, 130, 140, 148, 152, 157, 159, 163, 166, 174, 179, 182, 183, 185, 192, 197, 209, 218, 226, 236, 256, 268, 273, 280, 285, 286, 338, 383, 388, 399, 407, 417, 427, 444, 453, 464, 501, 527, 532, 533, 549, 550, 555, 568, 569, 588, 603, 607, 608, 655, 656, 829, 836, 865, 884, 943, 952, 971, 972, 1047, 1058, 1062, 1088, 1097, 1104, 1155, 1164], "ζ = 1/4*": [22, 30, 51, 61, 66, 70, 77, 82, 84, 87, 91, 97, 100, 101, 111, 117, 119, 121, 134, 138, 148, 149, 155, 157, 163, 169, 173, 177, 180, 182, 187, 192, 195, 208, 218, 225, 234, 256, 268, 274, 280, 285, 287, 338, 383, 388, 396, 403, 413, 427, 441, 449, 464, 500, 527, 530, 532, 549, 551, 557, 567, 569, 589, 605, 608, 613, 655, 656, 830, 835, 865, 885, 943, 952, 968, 975, 1045, 1058, 1063, 1086, 1098, 1105, 1154, 1166], "ζ = 1/2": [36, 50, 59, 62, 67, 74, 77, 78, 87, 87, 94, 98, 100, 108, 112, 114, 122, 126, 134, 141, 143, 148, 156, 160, 164, 168, 172, 172, 176, 182, 190, 191, 193, 211, 216, 221, 231, 256, 268, 275, 280, 284, 289, 338, 383, 387, 395, 397, 408, 427, 440, 444, 465, 500, 526, 529, 531, 550, 551, 558, 565, 568, 590, 606, 608, 617, 656, 656, 831, 833, 866, 886, 942, 952, 967, 976, 1044, 1056, 1065, 1085, 1098, 1106, 1153, 1166]}, "(0, ζ, 0)": {"ζ = 0": [0, 0, 0, 61, 67, 74, 75, 77, 85, 85, 89, 96, 97, 106, 110, 111, 115, 124, 130, 140, 147, 148, 153, 157, 159, 166, 172, 182, 182, 183, 192, 195, 201, 209, 216, 218, 237, 256, 268, 273, 279, 286, 312, 350, 383, 391, 399, 407, 427, 435, 448, 453, 462, 501, 528, 528, 532, 550, 555, 556, 568, 568, 596, 603, 608, 613, 644, 656, 833, 836, 865, 892, 943, 962, 971, 991, 1041, 1058, 1062, 1067, 1097, 1130, 1141, 1164], "ζ = 1/4*": [21, 33, 53, 63, 67, 71, 74, 78, 81, 85, 90, 96, 96, 103, 106, 111, 118, 125, 130, 135, 143, 149, 152, 154, 157, 163, 171, 181, 182, 184, 189, 196, 200, 210, 213, 225, 236, 260, 264, 273, 277, 281, 312, 347, 383, 392, 398, 406, 426, 441, 447, 452, 464, 499, 528, 528, 535, 550, 553, 558, 564, 571, 592, 604, 609, 613, 644, 656, 831, 834, 865, 894, 941, 962, 967, 996, 1041, 1057, 1059, 1065, 1102, 1130, 1141, 1164], "ζ = 1/2": [43, 44, 58, 60, 67, 71, 77, 78, 89, 89, 93, 93, 99, 99, 104, 113, 120, 125, 129, 131, 133, 144, 149, 150, 159, 164, 168, 179, 180, 186, 186, 196, 204, 211, 211, 233, 234, 263, 264, 271, 275, 278, 312, 343, 384, 394, 399, 401, 429, 442, 448, 455, 460, 498, 528, 528, 538, 551, 553, 558, 564, 571, 591, 604, 609, 613, 645, 656, 830, 831, 865, 897, 940, 962, 966, 1000, 1042, 1052, 1060, 1062, 1106, 1131, 1141, 1164]}, "(0, 0, ζ)": {"ζ = 0": [0, 0, 0, 63, 67, 74, 75, 77, 84, 85, 89, 96, 97, 102, 111, 114, 115, 130, 136, 143, 147, 148, 157, 157, 159, 166, 166, 178, 182, 183, 185, 192, 202, 209, 218, 223, 249, 256, 268, 269, 273, 286, 286, 344, 383, 399, 399, 408, 422, 427, 451, 453, 463, 501, 528, 532, 536, 550, 552, 555, 567, 568, 596, 603, 608, 608, 639, 656, 836, 844, 865, 886, 943, 955, 971, 976, 1041, 1058, 1062, 1081, 1094, 1097, 1164, 1165], "ζ = 1/4*": [22, 25, 38, 60, 63, 72, 72, 78, 80, 88, 90, 93, 100, 102, 108, 110, 115, 131, 137, 145, 148, 151, 156, 156, 159, 165, 167, 175, 181, 183, 186, 191, 201, 209, 220, 224, 246, 256, 265, 268, 275, 282, 293, 343, 383, 394, 402, 408, 423, 429, 446, 459, 461, 501, 528, 532, 536, 549, 553, 555, 565, 569, 596, 604, 606, 610, 638, 656, 836, 844, 865, 886, 943, 955, 970, 975, 1043, 1059, 1060, 1081, 1094, 1097, 1164, 1165], "ζ = 1/2": [43, 43, 46, 49, 64, 70, 72, 77, 82, 83, 88, 92, 95, 105, 109, 112, 115, 128, 138, 146, 146, 154, 156, 157, 163, 164, 167, 172, 179, 183, 188, 191, 198, 209, 223, 226, 242, 257, 263, 266, 277, 280, 296, 342, 384, 391, 403, 408, 425, 430, 443, 460, 461, 501, 528, 532, 537, 548, 553, 554, 563, 570, 595, 605, 606, 610, 638, 656, 837, 844, 864, 886, 943, 955, 969, 974, 1046, 1056, 1060, 1081, 1093, 1097, 1164, 1165]}}, "density_of_states": {"bin_width_cm-1": 100, "percent_of_modes": [15, 24, 12, 5, 8, 11, 6, 0, 5, 5, 5, 4]}, "mean_frequency_cm-1": 420, "mean_frequency_by_element_cm-1": {"Ba": 98, "P": 631, "Te": 179, "O": 472}, "debye_temperature_of_the_mean_frequency_K": 807, "widest_gap_cm-1": 146, "branch_groups": [{"branches": 37, "range_cm-1": [0, 249], "kinetic_energy_percent": {"O": 47, "Ba": 32, "Te": 12}}, {"branches": 6, "range_cm-1": [256, 312], "kinetic_energy_percent": {"O": 71, "Te": 20}}, {"branches": 1, "range_cm-1": [336, 361], "kinetic_energy_percent": {"O": 84, "Te": 10}}, {"branches": 9, "range_cm-1": [380, 467], "kinetic_energy_percent": {"O": 96}}, {"branches": 1, "range_cm-1": [497, 502], "kinetic_energy_percent": {"O": 93}}, {"branches": 8, "range_cm-1": [525, 574], "kinetic_energy_percent": {"O": 75, "P": 24}}, {"branches": 4, "range_cm-1": [587, 618], "kinetic_energy_percent": {"O": 80, "P": 19}}, {"branches": 2, "range_cm-1": [638, 669], "kinetic_energy_percent": {"O": 90}}, {"branches": 3, "range_cm-1": [815, 868], "kinetic_energy_percent": {"O": 69, "P": 31}}, {"branches": 1, "range_cm-1": [881, 909], "kinetic_energy_percent": {"O": 81, "P": 19}}, {"branches": 4, "range_cm-1": [938, 1004], "kinetic_energy_percent": {"O": 84, "P": 16}}, {"branches": 6, "range_cm-1": [1036, 1131], "kinetic_energy_percent": {"O": 59, "P": 41}}, {"branches": 2, "range_cm-1": [1139, 1178], "kinetic_energy_percent": {"O": 56, "P": 44}}], "zero_point_energy_meV_per_atom": 78.2, "vibrational_free_energy_meV_per_atom": {"50 K": 78, "100 K": 75, "200 K": 64, "298 K": 45, "600 K": -45, "1000 K": -218}, "vibrational_entropy_J_per_K_mol_atoms": {"50 K": 2.3, "100 K": 6.9, "200 K": 15.0, "298 K": 21.4, "600 K": 35.4, "1000 K": 47.2}, "isochoric_heat_capacity_J_per_K_mol_atoms": {"50 K": 4.4, "100 K": 9.0, "200 K": 14.4, "298 K": 17.6, "600 K": 22.1, "1000 K": 23.8}, "isochoric_specific_heat_at_298_K_J_per_g_K": 0.406, "mean_on_site_force_constant_N_per_m": {"Ba": 98, "P": 990, "Te": 375, "O": 300}, "rms_displacement_along_one_axis_at_298_K_Å": {"Ba": 0.099, "P": 0.085, "Te": 0.083, "O": 0.113}, "rms_displacement_along_one_axis_at_0_K_Å": {"Ba": 0.039, "P": 0.042, "Te": 0.034, "O": 0.062}, "rms_displacement_by_axis_at_298_K_Å": {"Ba": {"a": 0.097, "b": 0.098, "c": 0.101}, "P": {"a": 0.083, "b": 0.086, "c": 0.085}, "Te": {"a": 0.08, "b": 0.084, "c": 0.084}, "O": {"a": 0.111, "b": 0.111, "c": 0.114}}}, "ground_state": {"method": "r²SCAN", "program": "dft", "energy_above_hull_meV_per_atom": 0, "magnetic_order": "none"}, "notes_on_the_results": {"notes": ["The zone's boundary is listed only where a wave doubles the cell. The softest mode there has 39% of its kinetic energy on Te, 33% on O, 16% on Ba and 12% on P, and moves the atoms mostly along b. O moves furthest."]}, "run_times": {"this_property": ["r²SCAN single point, 379 runs: from 8 s (28 atoms, 32 k-points) to 42 s (56 atoms, 16 k-points) on 16 vCPUs, summing to 2.4 h.", "r²SCAN DFPT permittivity and Born charges with their ground state (28 atoms, 24 k-points, further k-points of its own for the field's response): 32 s on 16 vCPUs (AMD EPYC).", "phonopy, phonon spectrum and thermal properties from given force constants (28 atoms): 12 s on 4 vCPUs (AMD EPYC).", "phonopy, phonon density of states from given force constants (28 atoms): 5 s on 4 vCPUs (AMD EPYC).", "phonopy, phonon dispersion from given force constants (28 atoms): 2 s on 4 vCPUs (AMD EPYC).", "Together these used 38 vCPU-hours."]}}